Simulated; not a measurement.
{"formula": "NaTi2SbO6", "space_group": "P4mm", "property": "band gap", "method": {"name": "HSE06, without phonons or spin–orbit coupling, but for the values that name the coupling", "program": "dft", "known_error": "In our tests on 25 oxides of early transition metals to which it gave 2 to 4 eV, HSE06 missed the measured gap, mostly an edge of absorption, by 0.4 eV on average, and was usually too wide."}, "notes": ["The change that spin–orbit coupling makes to the gap is from HSE06 made self-consistent with it."], "structure": {"cell": {"a": 5.346, "c": 4.468}, "sites": [["Na", "1a", 0, 0, 0], ["Ti", "2c", 0.5, 0, 0.4485], ["Sb", "1b", 0.5, 0.5, 0.0743], ["O", "2c", 0.5, 0, 0.83], ["O", "4d", 0.2602, 0.2602, 0.3252]], "relaxed_in": "r²SCAN", "starting_structure": "a calculated one, made by putting other elements into a structure from the Materials Project or the Crystallography Open Database and relaxing it with the learned potential PET-OMat"}, "values": {"band_gap_eV": 3.16, "gap_type": "indirect", "valence_top_at": "M", "conduction_bottom_at": "Γ", "least_direct_gap_eV": 4.3, "least_direct_gap_at": "M", "band_gap_with_spin_orbit_eV": 3.16, "least_direct_gap_with_spin_orbit_eV": 4.25}, "ground_state": {"method": "r²SCAN", "program": "dft", "energy_above_hull_meV_per_atom": 43, "band_gap_eV": 2.16, "band_gap_with_spin_orbit_eV": 2.16, "magnetic_order": "none"}, "run_times": {"this_property": ["HSE06 single point with band energies, 2 runs (10 atoms): 8 s (36 k-points, bands at 1 k-point) and 10 s (5×5×5 k-mesh, bands at 3 k-points) on 16 vCPUs (AMD EPYC).", "HSE06+SOC single point with band energies (10 atoms, 36 k-points, bands at 1 k-point): 69 s on 16 vCPUs (Intel Xeon Platinum 8259CL).", "Together these used 23 vCPU-minutes."]}}